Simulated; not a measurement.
{"formula": "La3BiS6", "space_group": "R-3", "property": "electronic permittivity and Born charges", "method": {"name": "HSE06 perturbation theory, with the ions held, on the structure from r²SCAN+rVV10", "program": "dft", "known_error": "In our tests of HSE06 on 19 crystals without moments, the electronic permittivity was typically 2% from the measured one, and at worst 35% too low."}, "notes": ["The indices and the reflectance, at normal incidence, hold well below the gap and above the vibrations, and the polarisability is by Clausius and Mossotti's relation. A single permittivity is a mean over directions, and the single index and the reflectance follow from the mean electronic permittivity. The principal indices are listed lowest first, and the birefringence is their spread.", "Tensors have x along a and y in the plane of a and b, and a Born tensor is that of the atom at its site's listed position, with a row for each direction of the field. An element's sites are numbered in the structure's order.", "The structure's stability wasn't tested in HSE06.", "The values leave out spin–orbit coupling.", "The remaining notes are on the crystal's structure and ground state.", "Without spin–orbit coupling, the gap in r²SCAN+rVV10 of a compound of Pb, Bi or Po can be far wider than the real one, as it is in PbTe and Bi₂Te₃.", "With spin–orbit coupling a gap in r²SCAN+rVV10 is usually too narrow, so it needn't be nearer the real one than the gap without."], "values": {"electronic_permittivity": 6.0, "refractive_index": 2.45, "principal_refractive_indices": [2.386, 2.48, 2.48], "birefringence": 0.094, "reflectance_below_the_gap": 0.176, "electronic_polarisability_Å3_per_formula_unit": 43.8, "electronic_permittivity_tensor": [[6.15, 0, 0], [0, 6.15, 0], [0, 0, 5.69]], "born_charges_e": [{"site": "La", "mean": 3.98, "tensor": [[4.29, -0.08, 0.15], [0.08, 3.91, -0.23], [-0.44, -0.01, 3.75]]}, {"site": "Bi1", "mean": 5.06, "tensor": [[4.48, -0.06, 0], [0.06, 4.48, 0], [0, 0, 6.22]]}, {"site": "Bi2", "mean": 4.93, "tensor": [[5.83, 0.4, 0], [-0.4, 5.83, 0], [0, 0, 3.15]]}, {"site": "S1", "mean": -2.8, "tensor": [[-2.21, 0.17, -0.14], [0.23, -2.99, 0.74], [0.1, 0.73, -3.19]]}, {"site": "S2", "mean": -2.85, "tensor": [[-2.9, 0.35, -0.49], [0.26, -3.53, 0.84], [-0.34, 0.76, -2.12]]}]}, "structure": {"cell": {"a": 11.995, "c": 14.15}, "sites": [["La", "18f", 0.0471, 0.2689, 0.2036], ["Bi", "3a", 0, 0, 0], ["Bi", "3b", 0, 0, 0.5], ["S", "18f", 0.0222, 0.2124, 0.4009], ["S", "18f", 0.031, 0.1912, 0.876]], "relaxed_in": "r²SCAN+rVV10", "starting_structure": "a calculated one from the Alexandria database"}, "ground_state": {"method": "r²SCAN+rVV10", "program": "dft", "energy_above_hull_meV_per_atom": 78, "magnetic_order": "none"}, "run_times": {"this_property": ["HSE06 single point (20 atoms, 3×3×3 k-mesh): 29 s on 16 vCPUs (AMD EPYC).", "HSE06 DFPT permittivity and Born charges with their ground state (20 atoms, 3×3×3 k-mesh, further k-points of its own for the field's response): 1.9 min on 32 vCPUs (AMD EPYC).", "Together these used 69 vCPU-minutes."]}}